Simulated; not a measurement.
{"formula": "Nd2O2(O2)", "space_group": "C2/m", "property": "orbital make-up of the electronic states", "method": {"name": "r²SCAN, with Löwdin's projections of the states", "program": "our DFT code", "known_error": "In our tests on 61 crystals, our DFT code and VASP agreed within 0.05 eV on a centre and 1 point on a share nine times in ten, but another choice of orbitals often changes a share by 10 to 60% of itself, and typically moves a centre by 0.1 eV, or by 0.3 for an early metal's d and 0.7 for a metal's p."}, "notes": ["Our DFT code projects the states on free atoms' orbitals, made orthogonal by Löwdin's method, and our own script averages over energy, so counts and shares are approximate.", "A shell's centre is the mean energy of the middle 80% of its filled states, over all its element's atoms, and its marks are the means around their 10% and 90% points. Its count includes its share of the bonds, so a formally empty shell has one too.", "What a shell has below the lowest energy that is counted, as in the 2s bands of N, O and F, is left out, so its count can be short.", "Energies are from the valence-band top, and states are counted down to −12 eV. A shell may have gaps between its marks, so its centre is a mean and needn't be a level. Weight in a distant band can pull a mark far out, and the centre too.", "The shares of the highest filled and the lowest empty state are means over any states that are degenerate with them. Those within 0.3 eV can differ, since a flatter band nearby can outweigh that state.", "The rest of the states lies in shells that aren't named, such as most elements' outer s, or in no orbital, as between the atoms. Most metals' empty p shells aren't projected on, so their neighbours' counts and shares take in part of that weight.", "The d shell of Nd is wide enough to take in part of the neighbours' states, so its weight in the filled states can be too high.", "The remaining notes are on the crystal's structure and ground state.", "Nd is calculated as trivalent, with its 4f electrons held in the core, so their moment and levels are left out. Its PAW file is pslibrary's, regenerated with an added f projector that was set by agreement with VASP.", "The gap in r²SCAN is usually too narrow, but the 4f levels that are left out, above all Pr's and Tb's, can really lie inside a wide gap, and make the real one narrower still."], "values": {"filled_shells": {"Nd 5d": {"electrons_per_atom": 1.2, "centre_eV": -2.42, "lower_mark_eV": -4.7, "upper_mark_eV": -1.0}, "O 2p": {"electrons_per_atom": 4.6, "centre_eV": -2.22, "lower_mark_eV": -5.0, "upper_mark_eV": -0.4}}, "shares_within_0.3_eV_of_the_valence_band_top_percent": {"O 2p": 94, "Nd 5d": 3, "the rest": 2}, "shares_within_0.3_eV_of_the_conduction_band_bottom_percent": {"Nd 5d": 46, "O 2p": 38, "the rest": 16}, "shares_of_the_highest_filled_state_percent": {"O 2p": 98, "Nd 5d": 1, "the rest": 1}, "shares_of_the_lowest_empty_state_percent": {"Nd 5d": 72, "O 2p": 21, "the rest": 8}}, "structure": {"cell": {"a": 6.719, "b": 4.035, "c": 6.518, "beta": 97.93}, "sites": [["Nd", "4i", 0.1984, 0, 0.2311], ["O", "4i", 0.1525, 0, 0.8583], ["O", "4i", 0.4226, 0, 0.5714]], "relaxed_in": "r²SCAN", "starting_structure": "a calculated one from the Materials Project"}, "ground_state": {"method": "r²SCAN", "program": "our DFT code", "energy_above_hull_meV_per_atom": 0, "magnetic_order_without_4f_moments": "none"}, "run_times": {"this_property": ["Our DFT code, r²SCAN single point with density of states (6 atoms, 196 k-points, 2,304-point k-mesh for the density of states): 11 s on 16 vCPUs (AMD EPYC)."]}}